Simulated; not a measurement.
{"formula": "K2NaAlH6", "space_group": "Fm-3m", "property": "band gap", "method": {"name": "HSE06, without phonons or spin–orbit coupling, but for the values that name the coupling", "program": "dft", "known_error": "In our tests on 150 semiconductors to which it gave 1 to 4 eV, HSE06 missed the measured gap by 0.3 eV on average, and was up to about 1 eV too narrow in ionic ones."}, "values": {"band_gap_eV": 3.49, "gap_type": "indirect", "valence_top_at": "X", "conduction_bottom_at": "Γ", "least_direct_gap_eV": 3.94, "least_direct_gap_at": "Γ", "band_gap_with_spin_orbit_eV": 3.49}, "structure": {"cell": {"a": 8.043}, "sites": [["K", "8c", 0.25, 0.25, 0.25], ["Na", "4a", 0, 0, 0], ["Al", "4b", 0.5, 0.5, 0.5], ["H", "24e", 0.2807, 0, 0]], "relaxed_in": "r²SCAN", "starting_structure": "a calculated one from the Materials Project"}, "ground_state": {"method": "r²SCAN", "program": "dft", "energy_above_hull_meV_per_atom": 0, "band_gap_eV": 3.05, "magnetic_order": "none"}, "notes_on_the_results": {"notes": ["Spin–orbit coupling doesn't change the gap in r²SCAN on this structure, and so is taken not to change HSE06's."]}, "run_times": {"this_property": ["HSE06 single point (10 atoms, 4×4×4 k-mesh): 4 s on 16 vCPUs (AMD EPYC).", "r²SCAN+SOC single point with band energies (10 atoms, 4×4×4 k-mesh, with a search for the band edges over many further k-points): 5 s on 16 vCPUs (AMD EPYC).", "Together these used 2.4 vCPU-minutes.", "Of these, the runs added for a study of the band edges with spin–orbit coupling (methods run: r²SCAN+SOC) used 80 vCPU-seconds.", "A calculation may also rest on runs that weren't added for it."]}}